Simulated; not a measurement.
{"formula": "NaTaO3", "space_group": "Cmcm", "property": "electric field gradients and quadrupole couplings", "method": {"name": "r²SCAN", "program": "dft", "known_error": "In our tests on 74 crystals, 83 quadrupole couplings of various elements lay typically 10% from the measured ones, and within 25% four times in five, though small ones can be far off."}, "notes": ["The gradients are for atoms at rest. Vzz is the tensor's principal value of largest size. A coupling is the size of eQVzz/h, for the isotope's tabulated quadrupole moment Q (Stone, IAEA, INDC(NDS)-0833, 2021). A site's number counts its element's sites in the structure's order.", "Spin–orbit coupling is left out, which can move the gradients at and beside Ta. In our tests it moved some heavy elements' by next to nothing, and Bi's in Bi₂Se₃ by over half.", "The remaining notes are on the crystal's structure and ground state.", "The gap in r²SCAN is typically 20 to 30% too narrow, by our tests.", "With spin–orbit coupling a gap in r²SCAN is usually too narrow, so it needn't be nearer the real one than the gap without."], "caution": "Some of these results are doubtful; see the notes after them.", "values": {"sites": {"Na1": {"Vzz_1e21_V_per_m2": 0.58, "asymmetry": 0.63, "Vzz_axis": "along b", "isotope": "23Na", "quadrupole_coupling_size_MHz": 1.46, "highest_NQR_line_MHz": 0.78}, "Na2": {"Vzz_1e21_V_per_m2": -1.03, "asymmetry": 0.84, "Vzz_axis": "along b", "isotope": "23Na", "quadrupole_coupling_size_MHz": 2.59, "highest_NQR_line_MHz": 1.44}, "Ta": {"Vzz_1e21_V_per_m2": 0.7, "asymmetry": 0.43, "isotope": "181Ta", "quadrupole_coupling_size_MHz": 53.8, "highest_NQR_line_MHz": 11.3}, "O1": {"Vzz_1e21_V_per_m2": 1.64, "asymmetry": 0.18, "isotope": "17O", "quadrupole_coupling_size_MHz": 1.01, "highest_NQR_line_MHz": 0.302}, "O2": {"Vzz_1e21_V_per_m2": 1.68, "asymmetry": 0.36, "isotope": "17O", "quadrupole_coupling_size_MHz": 1.04, "highest_NQR_line_MHz": 0.305}, "O3": {"Vzz_1e21_V_per_m2": 1.67, "asymmetry": 0.16, "isotope": "17O", "quadrupole_coupling_size_MHz": 1.03, "highest_NQR_line_MHz": 0.309}}}, "structure": {"cell": {"a": 7.722, "b": 7.804, "c": 7.815}, "sites": [["Na", "4c", 0, 0.0034, 0.25], ["Na", "4c", 0, 0.5114, 0.25], ["Ta", "8d", 0.25, 0.25, 0], ["O", "8e", 0.2067, 0, 0], ["O", "8f", 0, 0.2915, 0.0392], ["O", "8g", 0.2097, 0.7436, 0.25]], "relaxed_in": "r²SCAN", "starting_structure": "a calculated one from the Materials Project"}, "ground_state": {"method": "r²SCAN", "program": "dft", "energy_above_hull_meV_per_atom": 0, "magnetic_order": "none"}, "notes_on_the_results": {"notes": ["Where the asymmetry is near 1, Vzz's sign and axis say little."]}, "run_times": {"this_property": ["r²SCAN single point with electric field gradients (20 atoms, 150 k-points): 17 s on 4 vCPUs (AMD EPYC)."]}}